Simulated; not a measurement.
{"formula": "NaLaEuH6", "space_group": "P3", "property": "band gap", "method": {"name": "HSE06, without phonons or spin–orbit coupling", "program": "our DFT code", "known_error": "In our tests on three rock-salt chalcogenides of divalent europium, HSE06's gap was 1 to 1.5 eV narrower than the measured one, and we have no test on its other compounds."}, "notes": ["With divalent europium this gap depends on the code: VASP's is usually about 0.3 eV narrower than our DFT code's.", "HSE06's band edges were sought on its k-mesh, at points where the ground state's bands lie at or near their edges, and where its own levels pointed to a narrower gap. So a place that symmetry doesn't fix is usually taken from those bands, and is only rough.", "HSE06 with spin–orbit coupling isn't set up here for magnets.", "Coordinates of k are in the reciprocal axes of the conventional cell.", "The remaining notes are on the crystal's structure and ground state.", "r²SCAN can make the volume of a compound of divalent Eu 5% too small.", "r²SCAN puts europium's filled 4f states too high, so the real gap may be much wider than r²SCAN's.", "r²SCAN can choose the wrong magnetic order, or give one to a crystal that really has none."], "structure": {"cell": {"a": 6.047, "c": 3.799}, "sites": [["Na", "1a", 0, 0, 0], ["La", "1b", "1/3", "2/3", 0.3459], ["Eu", "1c", "2/3", "1/3", 0.8313], ["H", "3d", 0.095, 0.4109, 0.8468], ["H", "3d", 0.3799, 0.2944, 0.331]], "relaxed_in": "r²SCAN", "starting_structure": "a calculated one, made by putting other elements into a structure from the Materials Project or the Crystallography Open Database and relaxing it with the learned potential PET-OMat"}, "values": {"band_gap_eV": 1.78, "gap_type": "direct", "valence_top_at": "near k = (0.67, −0.33, 0.32)", "conduction_bottom_at": "near k = (0.67, −0.33, 0.32)", "least_direct_gap_eV": 1.78, "band_gap_with_spin_orbit_eV": null}, "ground_state": {"method": "r²SCAN", "program": "our DFT code", "energy_above_hull_meV_per_atom": 9, "band_gap_eV": 0.41, "magnetic_order": "ferromagnetic"}, "notes_on_the_results": {"notes": ["Both edges belong to the majority spin."]}, "run_times": {"this_property": ["Our DFT code, HSE06 single point with band energies (9 atoms, 72 k-points, bands at 3 k-points, spin-polarised): 29 s on 16 vCPUs (Intel Xeon)."]}}